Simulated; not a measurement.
{"formula": "TlMo6Se8", "space_group": "R-3", "property": "relaxed structure and formation energy", "method": {"name": "r²SCAN", "program": "our DFT code", "known_error": "On compounds other than oxides and halides in our tests, it missed measured formation enthalpies by 0.06 eV per atom and volumes by 1.6% on average. Its competing phases and elements may have used one too. Put on one zero, their energies agreed within 0.13 meV per atom in nine of ten, but about one magnetic run in fifty ended in another state."}, "notes": ["A learned potential took the relaxation's first steps, and DFT finished it. No distortion of lower symmetry was looked for, except any that an order of spins or orbitals brings, so the crystal may be unstable against one.", "The values with spin–orbit coupling rest on a further run, with no atom moved. All the others leave it out. In our tests on six compounds, our DFT code and VASP differed by 0.01 eV per atom on average in the coupling's effect on the formation energy.", "The hull is built from a list of measured and predicted phases of these elements, in the same method. Most of those were relaxed by a learned potential and then loosely by DFT, which in a few left the potential's cell as it was.", "In our tests the cohesive energies of 22 transition metals missed by 0.4 eV per atom on average, and a compound carries its elements' errors in proportion.", "Without spin–orbit coupling, which lowers free atoms of Tl, Pb, Bi and Po, the cohesive energy is too high.", "The states at the Fermi level are averaged over about 0.1 eV.", "A label such as Se1 counts that element's sites, in the structure's order.", "The formation energy is relative to hcp Tl, bcc Mo and trigonal Se.", "Our list of phases has no other structure of this formula, so none was compared."], "structure": {"cell": {"a": 9.714, "c": 12.253}, "sites": [["Tl", "3a", 0, 0, 0], ["Mo", "18f", 0.0101, 0.1629, 0.4099], ["Se", "6c", 0, 0, 0.2478], ["Se", "18f", 0.0122, 0.3693, 0.25]], "relaxed_in": "r²SCAN", "before_relaxation": {"source": "a calculated one from the Materials Project", "space_group": "R-3", "cell": {"a": 9.742, "c": 12.32}, "sites": [["Tl", "3a", 0, 0, 0], ["Mo", "18f", 0.012, 0.1655, 0.4088], ["Se", "6c", 0, 0, 0.2473], ["Se", "18f", 0.0102, 0.3705, 0.2492]]}}, "values": {"formation_energy_eV_per_atom": -0.604, "energy_above_hull_meV_per_atom": 44, "cohesive_energy_eV_per_atom": 4.34, "band_gap_eV": 0.0, "states_at_fermi_level_per_eV_per_atom": 0.59, "unenhanced_sommerfeld_coefficient_mJ_per_K2_per_mol_of_atoms": 1.39, "density_g_per_cm3": 7.02, "volume_Å3_per_atom": 22.25, "magnetic_order": "none", "formation_energy_with_spin_orbit_eV_per_atom": -0.593, "band_gap_with_spin_orbit_eV": 0.0, "states_at_fermi_level_with_spin_orbit_per_eV_per_atom": 0.59, "dimensions_of_bonding": 3, "is_polar": false, "nearest_neighbours_Å": {"Mo–Se": 2.51, "Tl–Se": 3.04}, "neighbours": {"Tl": "8 Se (2 at 3.04 and 6 at 3.36 Å)", "Mo": "5 Se at 2.51 to 2.80 Å and 4 Mo (2 at 2.66 and 2 at 2.69 Å)", "Se1": "3 Mo at 2.51 Å and 1 Tl at 3.04 Å", "Se2": "4 Mo (2 at 2.59, 1 at 2.63 and 1 at 2.80 Å) and 1 Tl at 3.36 Å"}, "lowest_mixture_of_other_formulas": [{"formula": "MoSe2", "space_group": "R3m", "share_of_atoms": 0.5, "formation_energy_eV_per_atom": -0.749, "structure_is_from": "the Materials Project"}, {"formula": "TlMo3Se3", "space_group": "P6_3/m", "share_of_atoms": 0.467, "formation_energy_eV_per_atom": -0.586, "structure_is_from": "the Materials Project"}, {"formula": "Mo", "share_of_atoms": 0.033}], "energy_above_that_mixture_meV_per_atom": 44}, "measured": ["The measured superconducting critical temperature is 12.2 K (Tarascon et al., Physical Review B, 1984).", "Measured: band gap 0 eV (Chevrel, PbMo6S8 type, a metal, no gap)."], "notes_on_the_results": {"notes": ["Through its 8 Se, Tl shares edges with 6 Mo, and corners with 18 Mo. Through its 5 Se, Mo shares edges with 1 Tl and 5 Mo, and corners with 3 Tl and 4 Mo (Mo–Se–Mo 125 to 139°).", "The relaxed crystal is itself among the listed phases, one from the Materials Project, and the Materials Project or the COD lists a sample in its space group.", "No lower state came from starting with parallel or opposed spins. The first, coarse run had moments, which died in the relaxation."]}, "run_times": {"relaxation_and_ground_state": ["Our DFT code, r²SCAN single point, 3 runs (15 atoms): from 12 s (108 k-points, light settings) to 19 s (128 k-points, light settings) on 4 vCPUs (AMD EPYC), summing to 47 s.", "Our DFT code, r²SCAN single point, 9 runs: from 9 s to 40 s (both of those: 15 atoms, 108 k-points, spin-polarised, light settings) on 16 vCPUs (AMD EPYC), summing to 2.8 min.", "Our DFT code, r²SCAN relaxation, 2 runs (15 atoms, 112 k-points, spin-polarised, 6 steps): 25 to 29 s each on 16 vCPUs (AMD EPYC).", "Our DFT code, r²SCAN single point with band energies (15 atoms, 128 k-points, bands at 136 k-points): 24 s on 16 vCPUs (AMD EPYC).", "Our DFT code, r²SCAN single point with density of states (15 atoms, 54 k-points, 432-point k-mesh for the density of states): 10 s on 16 vCPUs (AMD EPYC).", "Our DFT code, r²SCAN+SOC single point with density of states (15 atoms, 54 k-points, 432-point k-mesh for the density of states): 50 s on 16 vCPUs (AMD EPYC).", "Together these used 85 vCPU-minutes."]}}